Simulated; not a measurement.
{"formula": "Lu2Ti2O7", "space_group": "Fd-3m", "property": "core-level binding energy in X-ray photoemission", "of": {"line": "Ti 2p3/2"}, "method": {"name": "HSE06 without the valence electrons' spin–orbit coupling, with a core electron taken out of one atom in a supercell of 88 atoms, and the valence electrons relaxed (ΔSCF)", "program": "dft", "known_error": "In our tests without moments, this calculation in HSE06 missed 25 measured lines of B to Ti by 0.45 eV on average, mostly on the low side."}, "notes": ["The hole leaves the supercell charged. The DFT code adds 0.37 eV for its periodic images, with the electrons' permittivity of 5.5 that it gives in r²SCAN.", "Counted from the valence band's top, an energy tells as much of that top as of the atom's charge, and a spectrum that is counted from the Fermi level would lie higher.", "The energies are the calculation's own, with no measured line to set their scale. In the supercell, the DFT code's search for a lower state of the electrons was off. Satellites, vibrations and surfaces are left out.", "The remaining notes are on the crystal's structure and ground state.", "A real form can lie above another if it is made at high pressure or temperature. DFT can also misrank two forms, as r²SCAN puts rutile above anatase, and hcp Co above bcc.", "In a wide-gap oxide of Ti, V, Nb, Ta, Mo or W, the gap in r²SCAN is typically 0 to 15% below the measured edge of absorption, by our tests."], "values": {"binding_energy_from_the_valence_band_top_eV": 455.43, "counted_from": "the valence band's top"}, "structure": {"origin_choice": 2, "cell": {"a": 9.999}, "sites": [["Lu", "16c", 0, 0, 0], ["Ti", "16d", 0.5, 0.5, 0.5], ["O", "8a", 0.125, 0.125, 0.125], ["O", "48f", 0.4179, 0.125, 0.125]], "relaxed_in": "r²SCAN", "starting_structure": "a calculated one from the Materials Project"}, "ground_state": {"method": "r²SCAN", "program": "dft", "energy_above_hull_meV_per_atom": 19, "magnetic_order": "none"}, "notes_on_the_results": {"notes": ["The same calculation in plain r²SCAN gives 458.23 eV. Part of that difference is the core's own, and alike in all of the element's crystals.", "The remaining notes are on the crystal's structure and ground state.", "The crystal lies 19 meV per atom above another structure of this formula, one built by analogy with a form of Tb₂Ti₂O₇, in space group P2_1."]}, "run_times": {"this_property": ["HSE06 single point (22 atoms, 16 k-points): 11 s on 16 vCPUs (AMD EPYC).", "r²SCAN DFPT permittivity and Born charges with their ground state (22 atoms, 4×4×4 k-mesh, 4×4×4 k-mesh for the density and further k-points of its own for the field's response): 15 s on 16 vCPUs (AMD EPYC).", "pydefect, image-charge correction: 2 s on 4 vCPUs (AMD EPYC).", "HSE06 ΔSCF core-level binding energy from a ground state and a spin-polarised core-hole run (88 atoms, 4 k-points): 24 min on 16 vCPUs (AMD EPYC).", "r²SCAN single point (22 atoms, 16 k-points): 6 s on 4 vCPUs (AMD EPYC).", "r²SCAN ΔSCF core-level binding energy from a ground state and a spin-polarised core-hole run (88 atoms, 4 k-points): 61 s on 16 vCPUs (AMD EPYC).", "Together these used 6.9 vCPU-hours."]}}